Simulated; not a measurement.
{"formula": "V2O5", "space_group": "Pmmn", "property": "each d shell's own U and V, and the gap and moments with them", "method": {"name": "linear response for U and V in r²SCAN, starting from the crystal as relaxed in r²SCAN+rVV10", "program": "dft", "settings": {"element": "V"}, "run_in": "r²SCAN+U+V", "as_run": ["The DFT code calculated U and V by linear response in r²SCAN, without spin and with no atom moved, and repeated that until they were self-consistent."], "by_quantity": ["band gap: r²SCAN with its own U and V"], "in_general": "U, the repulsion within a d shell, and V, that with the ligands' p shells, come from their occupations' response to shifted levels, self-consistently in r²SCAN, on the ground state's structure and magnetic order. A U belongs to its functional and orbitals, here the 2+ ions'. Gaps missed measured ones by 0.4 eV on average in chlorides, bromides and chalcogenides, and 1 in oxides. MnF₂'s is over 3 eV too narrow. The DFT code calculates the states, their responses and each U and V. Our own scripts take means, gaps and orbitals' shares from its outputs, and the middle of any V that it gives only as a range.", "caveats": ["U and V are calculated, but the orbitals on which they act were chosen here partly for giving gaps nearer to some measured ones, perhaps including this crystal's."]}, "notes": ["The DFT code calculated U and V by linear response in r²SCAN, without spin and with no atom moved, and repeated that until they were self-consistent."], "structure": {"origin_choice": 2, "cell": {"a": 3.535, "b": 11.564, "c": 4.222}, "sites": [["V", "4e", 0.25, 0.1018, 0.1118], ["O", "2a", 0.25, 0.25, 1.0064], ["O", "4e", 0.25, 0.1032, 0.4852], ["O", "4e", 0.25, 0.5687, 0.9962]], "relaxed_in": "r²SCAN+rVV10", "starting_structure": "a measured one from the Crystallography Open Database"}, "values": {"mean_U_by_linear_response_in_r²SCAN_in_eV": 6.85, "mean_V_to_the_ligands_by_linear_response_in_r²SCAN_in_eV": 1.47, "band_gap_by_r²SCAN+U+V_in_eV": 3.53, "band_gap_by_r²SCAN+U_with_its_own_U_and_no_V_in_eV": 3.14, "largest_moment_of_an_atom_by_r²SCAN+U+V_in_μB": 0}, "notes_on_the_results": {"notes": ["U: V 6.85 eV. V: V–O 1.37 eV at 1.58 Å and 1.29 eV at 2.03 Å, with 1.57 eV at lengths between.", "Raising the d levels of one V atom drives electrons out of its shell at 0.430 per eV with the potential held, and at 0.116 once the other electrons have responded. U is roughly the difference of those two rates' reciprocals.", "Occupations of the natural d orbitals, out of 1: V, 2.94 electrons, 0.39, 0.32, 0.29 × 2, 0.17 of each spin.", "Band gap: U and V give 3.53 eV, the same U alone gives 3.14 eV, and plain r²SCAN gives 2.05 eV.", "Within 0.3 eV of the k-mesh's band edges, the valence band is 96% O p and 3% V d, and the conduction band 91% V d and 9% O p. Here d is counted on the 2+ ions' orbitals."]}, "run_times": {"this_calculation": ["r²SCAN+U+V self-consistent Hubbard parameters by DFPT with ground states and bands (14 atoms, 12 k-points, 12-point q-mesh): 4.0 min on 16 vCPUs (Intel Xeon)."]}}